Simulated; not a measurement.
{"formula": "PdZr2Se6", "space_group": "C2/m", "property": "band gap", "method": {"name": "HSE06, without phonons or spin–orbit coupling", "program": "dft", "known_error": "In our tests HSE06 closed several narrow gaps, of up to 0.3 eV, and an optical one of 0.75 eV. A zero can also be false where the real crystal has a lower symmetry."}, "notes": ["The calculation keeps the crystal's symmetry, so it could miss a gap that needs orbitals or charges to order, or atoms to pair."], "structure": {"cell": {"a": 13.202, "b": 3.597, "c": 10.381, "beta": 119.81}, "sites": [["Pd", "2a", 0, 0, 0], ["Zr", "4i", 0.3168, 0, 0.7017], ["Se", "4i", 0.0078, 0, 0.2416], ["Se", "4i", 0.2126, 0, 0.1214], ["Se", "4i", 0.3518, 0, 0.4571]], "relaxed_in": "r²SCAN+rVV10", "starting_structure": "a calculated one from the Alexandria database"}, "values": {"band_gap_eV": 0.0}, "ground_state": {"method": "r²SCAN+rVV10", "program": "dft", "energy_above_hull_meV_per_atom": 125, "band_gap_eV": 0.0, "magnetic_order": "none"}, "run_times": {"this_property": ["HSE06 single point with band energies (9 atoms, 108 k-points, bands at 12 k-points): 49 s on 16 vCPUs (AMD EPYC).", "HSE06 single point (9 atoms, 108 k-points): 36 s on 16 vCPUs (AMD EPYC).", "Together these used 23 vCPU-minutes."]}}